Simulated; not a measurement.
{"formula": "SnSbBS4", "space_group": "P2_1", "property": "Mössbauer parameters", "of": {"nucleus": "121Sb"}, "method": {"name": "r²SCAN+rVV10", "program": "dft", "known_error": "In our tests its isomer shifts missed 16 measured ones by 0.5 mm/s on average, and its quadrupole couplings missed 83 measured ones of various elements, three of them Sb's, by 10% in the median."}, "notes": ["The parameters are for atoms at rest. Velocities are for the γ ray of 37.13 keV. The coupling is eQVzz, for the ground level's tabulated quadrupole moment Q of −543 mb (Stone, IAEA, INDC(NDS)-0833, 2021).", "The isomer shift is against InSb, from the density at the nucleus by a straight line that is fitted to the measured shifts of 16 sites. In our tests that line put InSb itself at +0.47 mm/s, and not at zero. How well it ranks similar crystals hasn't been tested.", "Spin–orbit coupling is left out, which can move the gradients at and beside Sn and Sb. In our tests it moved some heavy elements' by next to nothing, and Bi's in Bi₂Se₃ by over half.", "The remaining notes are on the crystal's structure and ground state.", "The gap in r²SCAN+rVV10 is typically 20 to 30% too narrow, by our tests."], "values": {"sites": {"Sb": {"isomer_shift_mm_per_s": -5.08, "quadrupole_coupling_mm_per_s": 9.68, "Vzz_1e21_V_per_m2": -22.1, "asymmetry": 0.18, "Vzz_axis": "at 57° to its shortest bond (to S)"}}}, "structure": {"cell": {"a": 5.976, "b": 6.22, "c": 9.264, "beta": 108.03}, "sites": [["Sn", "2a", 0.2311, 0, 0.4376], ["Sb", "2a", 0.1975, 0.9277, 0.8389], ["B", "2a", 0.3386, 0.4254, 0.8007], ["S", "2a", 0.0586, 0.4209, 0.8367], ["S", "2a", 0.0884, 0.411, 0.4205], ["S", "2a", 0.4872, 0.1786, 0.7814], ["S", "2a", 0.4945, 0.6712, 0.7931]], "relaxed_in": "r²SCAN+rVV10", "starting_structure": "a guess, made by putting other elements into another crystal's structure, and relaxing or resizing it with learned potentials"}, "ground_state": {"method": "r²SCAN+rVV10", "program": "dft", "energy_above_hull_meV_per_atom": 0, "magnetic_order": "none"}, "notes_on_the_results": {"notes": ["By Löwdin's projections, Sb's valence shell holds 1.84 s and 2.36 p electrons, of which the p orbital along the axis of Vzz holds 0.94 electrons, and the two across it 0.71 each on average. These counts move charge from anions to cations, so they compare only between sites with like neighbours, and to about 0.03 electron. In our tests such counts followed large changes of a gradient, but not always those of about 10%. In a few test crystals an s electron was worth about −19 mm/s of shift, and a p electron +1."]}, "run_times": {"this_property": ["r²SCAN+rVV10 single point with electric field gradients (14 atoms, 120 k-points): 12 s on 16 vCPUs (AMD EPYC).", "r²SCAN+rVV10 single point (14 atoms, 120 k-points): 15 s on 16 vCPUs (AMD EPYC).", "Together these used 7.2 vCPU-minutes."]}}